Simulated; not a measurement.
{"property": "core-level binding energies and their shifts (XPS)", "surface": "β-Si₃N₄(0001) with 6.0 NH₂ and 6.0 NH per nm²", "species": "What this step leaves on the surface.", "step": "First ligand exchange, on β-Si₃N₄(0001) with 6.0 NH₂ and 6.0 NH per nm²: MoCl₅ binds at N–H and loses Cl as HCl", "equation": "N–H* + MoCl₅ → N–MoCl₄* + HCl", "notation": "A star marks what is bound to the surface.", "molecules": ["MoCl₅, molybdenum pentachloride", "HCl, hydrogen chloride"], "structure_from": "r²SCAN+rVV10 in our DFT code relaxed it, after a search with a learned potential. In that functional the step's energy is -1.80 eV, where a negative one is downhill. That doesn't show that the step occurs, and the product may have lower forms.", "series": ["Core levels after a step on several surfaces: MoCl₅ binds at X–H and loses Cl as HCl, changing the surface", "Core levels after a step on β-Si₃N₄(0001) with 6.0 NH₂ and 6.0 NH per nm²: MCl₅ binds at N–H and loses Cl as HCl, changing the central atom M", "Core levels after a step on β-Si₃N₄(0001) with 6.0 NH₂ and 6.0 NH per nm²: a precursor of Mo binds at N–H and loses Cl as HCl, changing the rest of the precursor"], "slab": "The slab was cut from the bulk crystal, with five atomic planes. Its lowest layers are held at the bulk's places, and their cut bonds are capped with H. Its top was annealed with the learned potential PET-MAD-S 1.6, and r²SCAN+rVV10 then chose among several forms. Here its cell has 45 Si, 69 N, 44 H, Mo and 4 Cl in all, on 1.50 nm², which makes 0.67 of the added species per nm². The crystal's own narrow channels run straight through the slab, to its held back.", "definition": "A binding energy is the energy that takes one electron out of that atom's core shell, with the other electrons relaxed and the nuclei held, as in the main line of an X-ray photoelectron spectrum (XPS). It counts from the clean face's vacuum level, with the substrate's own lines held where they are on the clean face, as spectra are aligned in practice. A measured spectrum counts from the sample's Fermi level, and so lies several eV lower, so it's the distances between the lines here, the substrate's included, that compare with one. A shift is this line less the other, so that a positive one is a higher binding energy. Its initial-state part is the change in the depth of the shell's Kohn–Sham level without a hole, and its final-state part is the rest, which is negative where the hole is better screened. Satellites, multiplets and vibrations are left out.", "method": "Plane-wave PAW DFT in VASP 6.6.1, in r²SCAN, HSE06 and PBEsol, all on that one structure, with a cutoff of 450 eV, real-space projectors, Gaussian smearing of 0.05 eV, the Γ point, and the Coulomb kernel cut off across the vacuum. The PAW files are Si_GW, N_GW, H, Mo_sv and Cl_GW. Each energy is the difference of two self-consistent total energies, with and without the hole (ΔSCF). The hole is spherical and has no spin, and the rest of the core is frozen. The runs are spin-polarised, with the total moment held at 1 μB. The electron leaves the slab. Our own classical correction turns the thin slab, with a hole in every cell, into a thick solid with one hole. It treats the hole as a charge in a layered dielectric (after Komsa and Pasquarello, Phys. Rev. Lett. 110, 095505, 2013), whose permittivity is the slab's own answer to a field in r²SCAN. With a hole the bands' fillings are held, with few or no empty bands, so VASP's warnings of too few bands and of their order are expected. The energy is minimised until a step gains under 3 meV, or for at most 21 steps (twice, if those still gain over 30), in PBEsol from the ground state's orbitals, and then in each other functional from the last one's. That aims at the state which grows out of the ground state, though where the hole pulls an empty level down, electrons can drift into it. Charges are Bader's, from critic2, and count the hole's own. They're only a rough guide to a shift, since a hole makes its atom's basin swell, and the border between two atoms of one element moves easily. So a species' gain of Bader electrons overstates what the hole draws from the slab, most of all where its atom is bonded to the surface. A bond here is a distance within about 0.4 Å of the sum of two covalent radii.", "scale": "", "known_errors": "Our lab check was on OH, water and small molecules on oxides, half of them on TiO₂. r²SCAN missed 14 measured shifts between two lines of one element in one sample by 0.30 eV on average, or 11% of their mean size (HSE06 by 0.31 eV and PBEsol by 0.29 eV), and by 1.1 at most, and had the right sign in 14 of the 14 of 0.2 eV or more. It missed 4 distances between lines of unlike elements by 0.34 eV on average, or 0.16% (HSE06 by 0.26 eV and PBEsol by 0.53 eV), and by 0.5 at most. That met our own marks. It had no case like this one, with such a species on this sort of substrate, so these values' errors may be larger. A transition metal's own line in a compound is less sure: r²SCAN missed 6 measured shifts of Ti, Cr, Fe and Co between gases by 0.45 eV on average, or 18% (HSE06 by 0.30 eV). The scale of Mo is set in a metallic crystal, and carries over to other materials less well. On such scales r²SCAN's binding energies of gases were off from measurements by -0.1 to +0.1 eV for Sn, -1.2 to -0.3 eV for Ti, -1.1 to -0.3 eV for Cr, +0.3 to +0.4 eV for Fe and +0.2 to +0.9 eV for Co (at most 0.3%), and no other element was tested. A distance between such a line and another element's has that error too, and shifts between like compounds should be surer. On the molecules by which we chose the PAW files, r²SCAN's shifts differed on average from those of all-electron PySCF, whose whole core relaxes, by 0.17 eV for Mo (3%; 4 molecules; 0.04 eV in the final-state part alone), 0.09 eV for Cl (3%; 7 molecules; 0.03 eV in the final-state part alone), 0.04 eV for N (1%; 8 molecules; 0.02 eV in the final-state part alone) and 0.18 eV for Si (7%; 6 molecules; 0.11 eV in the final-state part alone). In tests on a few insulators and semiconductors, a line moved by 0.03 eV on average and 0.16 at most with the holes twice as far apart, at the same coverage (21 holes, in PBEsol); by 0.03 eV on average and 0.10 at most with a thicker slab (9 holes, in PBEsol); by 0.01 eV on average and 0.08 at most with a finer k-mesh (15 holes, in PBEsol); by 0.03 eV on average and 0.13 at most with a cutoff of 600 eV and exact projectors (9 holes, in r²SCAN). Between our thin slabs of one compound, the distance of the substrate's own lines from each other varies by up to about 0.4 eV (0.7 in SrTiO₃). No shift of a surface species from a free molecule was checked against measurements, and such a one also has the error of the face's vacuum level. The lines are for this coverage, and include the field of the species in the other cells. In three PBEsol tests outside metals, a quarter of the coverage moved a line by 0.14 to 0.37 eV, or 14 to 27% of the species' change to the vacuum level. A line also depends on its structure: bonds 0.02 Å shorter moved one molecule's Hf 4f by 0.22 eV.", "doubts_on_the_structure": ["Each line's atom is described by its bonds in the structure that was used."], "substrate": {"about": "Its own lines are of a hole on one atom near the clean slab's middle, which is only 4 Å under its outermost atoms, moved by their initial-state shifts to the mean of that element's atoms there.", "binding_energy_eV": {"Si 2p3/2": {"r²SCAN": 104.67, "HSE06": 104.68, "PBEsol": 104.55}, "N 1s": {"r²SCAN": 400.42, "HSE06": 400.44, "PBEsol": 400.55}}, "standard_deviation_of_those_atoms'_levels_in_r²SCAN_eV": {"Si": 0.05, "N": 0.1}, "electronic_permittivity_in_the_slab's_middle_in_r²SCAN": 4.0, "change_of_the_vacuum_level_from_the_clean_face's_in_r²SCAN_eV": 2.09}, "lines": [{"line": "Mo 3d5/2", "atom": "Mo1", "which_is": "Mo in Cl4Mo, bonded to 4 Cl, and to N of the surface", "atoms_like_it_with_itself": 1, "bond_lengths_ang": {"Cl": [2.34, 2.35, 2.36, 2.38], "surface N": [1.72]}, "height_over_the_clean_face's_outermost_heavy_atom_ang": 1.7, "doubt": "The atom has a moment, so its measured line is split by the hole's spin, and this is only about the mean of those parts. The functionals differ by over 1 eV, which is far more than usual.", "binding_energy_eV": {"r²SCAN": 234.28, "HSE06": 234.89, "PBEsol": 233.86}, "shifts": [{"from": "free Mo(CO)6's Mo bonded to 6 C", "eV": {"r²SCAN": -0.56, "HSE06": 0.05, "PBEsol": -0.93}, "initial-state_part_in_r²SCAN_eV": 0.42, "final-state_part_in_r²SCAN_eV": -0.98}], "in_r²SCAN": {"bader_charge_without_and_with_the_hole_e": [2.06, 1.76], "species'_gain_of_bader_electrons_with_the_hole": 0.58, "moment_without_and_with_the_hole_muB": [0.88, 0.82], "correction_for_the_hole's_images_already_included_eV": 2.25}}, {"line": "Cl 2p3/2", "atom": "Cl2", "which_is": "Cl in Cl4Mo, bonded to Mo", "atoms_like_it_with_itself": 4, "bond_lengths_ang": {"Mo": [2.35]}, "height_over_the_clean_face's_outermost_heavy_atom_ang": 2.2, "binding_energy_eV": {"r²SCAN": 201.73, "HSE06": 201.74, "PBEsol": 201.81}, "shifts": [{"from": "free HCl's Cl bonded to H", "eV": {"r²SCAN": -5.66, "HSE06": -5.65, "PBEsol": -5.58}, "initial-state_part_in_r²SCAN_eV": -2.89, "final-state_part_in_r²SCAN_eV": -2.77}], "in_r²SCAN": {"bader_charge_without_and_with_the_hole_e": [-0.58, 0.06], "species'_gain_of_bader_electrons_with_the_hole": 0.23, "range_of_the_like_atoms'_initial-state_shifts_from_this_one_eV": [-0.01, 0.09], "correction_for_the_hole's_images_already_included_eV": 2.37}}, {"line": "N 1s", "atom": "N3", "which_is": "surface N bonded to Si, and to Mo of the species", "atoms_like_it_with_itself": 1, "bond_lengths_ang": {"Si": [1.75], "species Mo": [1.72]}, "hydrogen_bonds": ["accepted from N, 1.91 Å from the H"], "height_over_the_clean_face's_outermost_heavy_atom_ang": 0.0, "binding_energy_eV": {"r²SCAN": 401.1, "HSE06": 401.22, "PBEsol": 401.24}, "shifts": [{"from": "the substrate's own line", "eV": {"r²SCAN": 0.68, "HSE06": 0.79, "PBEsol": 0.69}, "initial-state_part_in_r²SCAN_eV": 1.22, "final-state_part_in_r²SCAN_eV": -0.54}], "in_r²SCAN": {"bader_charge_without_and_with_the_hole_e": [-1.42, -1.22], "correction_for_the_hole's_images_already_included_eV": 2.29}}, {"line": "N 1s", "atom": "N4", "which_is": "surface N bonded to 2 H and 2 Si", "atoms_like_it_with_itself": 1, "bond_lengths_ang": {"H": [1.03, 1.05], "Si": [1.82, 1.84]}, "hydrogen_bonds": ["donated to N, 1.95 Å from the H", "donated to N, 1.91 Å from the H"], "height_over_the_clean_face's_outermost_heavy_atom_ang": -1.4, "binding_energy_eV": {"r²SCAN": 403.11, "HSE06": 403.16, "PBEsol": 403.04}, "shifts": [{"from": "the substrate's own line", "eV": {"r²SCAN": 2.69, "HSE06": 2.73, "PBEsol": 2.49}, "initial-state_part_in_r²SCAN_eV": 2.19, "final-state_part_in_r²SCAN_eV": 0.5}], "in_r²SCAN": {"bader_charge_without_and_with_the_hole_e": [-1.81, -1.56], "correction_for_the_hole's_images_already_included_eV": 2.03}}], "agreement_of_the_functionals": {"shifts_whose_sign_they_agree_on": 3, "shifts_whose_sign_they_disagree_on": 0, "other_shifts_within_0.1_eV_of_zero_in_one_or_more": 1, "their_mean_span": "0.35 eV, or 15% of the shifts' mean size"}, "clean_face's_top_atoms'_binding_energies_in_r²SCAN_eV": ["N bonded to 2 H and Si, 0.0 Å deep: 402.16", "N bonded to H and 2 Si, 1.5 Å deep: 400.95", "N bonded to 3 Si, 1.2 Å deep: 400.59", "N bonded to 3 Si, 2.9 Å deep: 400.64"], "structure": {"about": "In Å, with z along the outward normal. The atoms with lines are numbered, and the rest of the species and the slab's nearest atoms follow.", "cell_ang": [[13.158, 0.0, 0.0], [-6.579, 11.395, 0.0], [0.0, 0.0, 21.0]], "atoms": ["Mo1 0.00 0.00 0.00", "Cl2 2.30 0.08 0.46", "N3 -0.14 0.10 -1.71", "N4 0.07 -2.32 -3.14", "Cl -0.03 2.26 0.67", "Cl 0.16 -2.32 0.48", "Cl -2.19 -0.13 0.81", "H -0.36 -1.62 -2.52", "H 0.93 -2.59 -2.59", "Si -0.58 0.98 -3.16", "Si 0.60 -1.45 -4.64", "Si -1.03 -3.80 -3.12", "H -1.51 3.39 -0.90", "H 1.70 3.33 -0.87", "H -1.46 -3.77 -0.85", "H 2.29 0.58 -2.41", "H -3.43 0.01 -1.46", "H 1.63 -3.95 -0.93", "H 4.03 0.74 -1.43", "N 0.09 -5.07 -3.00", "N 0.09 2.54 -3.02", "N -1.90 -3.64 -4.60", "N 2.29 -1.28 -4.50", "N -2.27 1.13 -3.21", "N -0.17 0.08 -4.59", "N -1.98 -3.74 -1.72", "N 0.08 -2.30 -6.05", "N 2.17 -3.87 -1.78", "Si 1.80 -4.85 -3.13", "H -2.63 1.76 -2.49", "H 5.04 -0.46 -0.91"]}, "run_times": ["the ground state of a slab in VASP, in PBEsol and then r²SCAN and then HSE06, with its answer to a field (163 atoms): 3,049 s on 16 vCPUs (AMD EPYC).", "a core hole of a slab in VASP, in PBEsol and then r²SCAN and then HSE06, 4 runs (163 atoms): 1,541 to 2,652 s each on 16 vCPUs (AMD EPYC, Intel Xeon)."]}